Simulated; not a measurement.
{"formula": "MnFe3Sn2(PO4)6", "space_group": "R3", "property": "relaxed structure and formation energy", "method": {"name": "r²SCAN+U (U = 1.7 eV on Mn and 2.5 eV on Fe)", "program": "dft", "known_error": "On oxides and halides with a U in our tests, it missed measured formation enthalpies by 0.03 eV per atom and volumes by 1% on average. Its competing phases and elements may have used any of our builds. Put on one zero, their energies agreed within 0.13 meV per atom in nine of ten, but about one magnetic run in fifty ended in another state."}, "notes": ["A learned potential took the relaxation's first steps, and DFT finished it. No distortion of lower symmetry was looked for, except any that an order of spins or orbitals brings, so the crystal may be unstable against one.", "The values with spin–orbit coupling rest on a further run, with no atom moved and the spins started along c. All the others leave it out.", "The hull is built from a list of measured and predicted phases of these elements, in the same method. Most of those were relaxed by a learned potential and then loosely by DFT, which in a few left the potential's cell as it was.", "The energies of the metals with a U, and of O₂, F₂ and Cl₂, each have a shift that is fitted to measured formation enthalpies.", "A label such as Fe1 counts that element's sites, in the structure's order.", "The formation energy is relative to Mn's fitted energy, Fe's fitted energy, grey Sn, black P (measured enthalpies usually start from red P or else from white P, which lies higher) and O₂'s fitted energy.", "In our tests on oxides, the gap in r²SCAN with a U missed measured ones by 0.5 eV on average, and was about as often too wide as too narrow.", "r²SCAN+U can choose the wrong magnetic order, or give one to a crystal that really has none."], "caution": "Some of these results are doubtful; see the notes after them.", "values": {"formation_energy_eV_per_atom": -2.181, "energy_above_hull_meV_per_atom": 88, "band_gap_eV": 0.72, "gap_is_direct": false, "least_direct_gap_eV": 0.81, "density_g_per_cm3": 3.86, "volume_Å3_per_atom": 12.29, "magnetic_order": "ferrimagnetic", "kind_of_order_is_decided_in_this_method": true, "net_moment_μB_per_formula_unit": 1.0, "formation_energy_with_spin_orbit_eV_per_atom": -2.179, "band_gap_with_spin_orbit_eV": 0.72, "dimensions_of_bonding": 3, "is_polar": true, "nearest_neighbours_Å": {"P–O": 1.49, "Fe–O": 1.89, "Mn–O": 2.04, "Sn–O": 2.07}, "neighbours": {"Mn": "6 O (3 at 2.04 and 3 at 2.31 Å) [MnO₆ octahedron, uneven bonds, angles 70 to 112°]", "Fe1 and Fe2": "6 O (3 at 1.89 to 1.90 and 3 at 2.14 to 2.15 Å) [FeO₆ octahedron, uneven bonds, angles 72 to 105°]", "Fe3": "6 O (3 at 2.00 and 3 at 2.27 Å) [FeO₆ octahedron, uneven bonds, angles 71 to 111°]", "Sn1": "6 O (3 at 2.10 and 3 at 2.11 Å)", "Sn2": "6 O (3 at 2.07 and 3 at 2.08 Å) [SnO₆ octahedron, angles 79 to 101°]", "P1 and P2": "4 O at 1.49 to 1.59 Å", "O1, O2 and O6": "1 P at 1.49 to 1.52 Å and 1 Fe at 1.89 to 2.00 Å (P–O–Fe 138 to 153°)", "O3, O4 and O7": "1 P at 1.56 to 1.59 Å, 1 Sn at 2.07 to 2.11 Å and 1 Fe at 2.14 to 2.27 Å", "O5": "1 P at 1.49 Å and 1 Mn at 2.04 Å (P–O–Mn 135°)", "O8": "1 P at 1.56 Å, 1 Sn at 2.08 Å and 1 Mn at 2.31 Å"}, "shortest_distances_of_other_pairs_Å": {"Fe–Sn": 3.08, "Mn–Sn": 3.13, "Mn–Fe": 3.89, "Fe–Fe": 3.89}, "lowest_mixture_of_other_formulas": [{"formula": "Fe7(PO4)6", "space_group": "P-1", "share_of_atoms": 0.343, "formation_energy_eV_per_atom": -2.199, "structure_is_from": "the Materials Project"}, {"formula": "SnP2O7", "space_group": "P-1", "share_of_atoms": 0.324, "formation_energy_eV_per_atom": -2.341, "structure_is_from": "the Materials Project"}, {"formula": "Mn2P2O7", "space_group": "C2/m", "share_of_atoms": 0.153, "formation_energy_eV_per_atom": -2.459}, {"formula": "FePO4", "space_group": "P-1", "share_of_atoms": 0.111, "formation_energy_eV_per_atom": -2.197, "structure_is_from": "the Materials Project"}, {"formula": "SnO2", "space_group": "P4_2/mnm", "share_of_atoms": 0.069, "formation_energy_eV_per_atom": -1.968, "structure_is_from": "the Materials Project"}], "energy_above_that_mixture_meV_per_atom": 88}, "structure": {"cell": {"a": 8.715, "c": 20.183}, "sites": [["Mn", "3a", 0, 0, 0.0032], ["Fe", "3a", 0, 0, 0.1959], ["Fe", "3a", 0, 0, 0.5026], ["Fe", "3a", 0, 0, 0.6955], ["Sn", "3a", 0, 0, 0.3492], ["Sn", "3a", 0, 0, 0.8482], ["P", "9b", 0.0278, 0.3633, 0.7636], ["P", "9b", 0.0317, 0.6689, 0.2665], ["O", "9b", 0.0179, 0.2049, 0.1555], ["O", "9b", 0.0045, 0.7841, 0.6641], ["O", "9b", 0.0036, 0.1768, 0.7788], ["O", "9b", 0.0001, 0.8325, 0.2738], ["O", "9b", 0.1108, 0.4413, 0.6985], ["O", "9b", 0.147, 0.6897, 0.2071], ["O", "9b", 0.1659, 0.5005, 0.0912], ["O", "9b", 0.16, 0.6721, 0.5841]], "relaxed_in": "r²SCAN+U (U = 1.7 eV on Mn and 2.5 eV on Fe)", "before_relaxation": {"source": "a calculated one from the Materials Project", "space_group": "R3", "cell": {"a": 8.753, "c": 21.208}, "sites": [["Mn", "3a", 0, 0, 0], ["Fe", "3a", 0, 0, 0.1976], ["Fe", "3a", 0, 0, 0.4956], ["Fe", "3a", 0, 0, 0.6955], ["Sn", "3a", 0, 0, 0.348], ["Sn", "3a", 0, 0, 0.8479], ["P", "9b", 0.0346, 0.3663, 0.7653], ["P", "9b", 0.0389, 0.6672, 0.2611], ["O", "9b", 0.0028, 0.1984, 0.1567], ["O", "9b", 0.0104, 0.8055, 0.6552], ["O", "9b", 0.0111, 0.1739, 0.7745], ["O", "9b", 0.0121, 0.8307, 0.2684], ["O", "9b", 0.1222, 0.4471, 0.7034], ["O", "9b", 0.1457, 0.6826, 0.2028], ["O", "9b", 0.1598, 0.4918, 0.0949], ["O", "9b", 0.1667, 0.6829, 0.5844]]}}, "notes_on_the_results": {"notes": ["Through its 6 O, Mn shares a face with 1 Sn, and corners with 6 P. Through its 6 O, each Fe shares a face with 1 Sn, and corners with 6 P. Through its 6 O, Sn1 shares faces with 2 Fe, and corners with 6 P. Through its 6 O, Sn2 shares faces with 1 Mn and 1 Fe, and corners with 6 P. Through its 4 O, each P shares corners with 1 Mn, 3 Fe and 2 Sn.", "The FePO₄ in the mixture lies 17 meV per atom below a measured form, which is in space group P3_121 (COD 1518115).", "No other structure of this formula was found to lie lower.", "Occupations of the d shells' natural orbitals, out of 1 for each spin, with U = 2.5 eV on Fe and 1.7 eV on Mn: Mn, majority 1.00 × 2, 0.99 × 3 and minority 0.08 × 2, 0.03 × 3; Fe1, majority 1.00, 0.99 × 4 and minority 0.21 × 2, 0.12 × 2, 0.09; Fe2, majority 1.00, 0.99 × 4 and minority 0.21 × 2, 0.12, 0.11 × 2; Fe3, majority 1.00 × 2, 0.99 × 3 and minority 0.95, 0.09 × 2, 0.03 × 2.", "The electrons with a U may settle in several states, and this is the lowest that a search found in this cell.", "The band gap runs from the top of the valence bands at the zone-boundary point k = (0, 0.5, 1) in the majority spin to the bottom of the conduction bands at Γ in the other. The least direct gap within one spin lies at the zone-boundary point k = (0.5, 0, 0.5). Here k is in the reciprocal axes of the conventional cell."]}, "run_times": {"relaxation_and_ground_state": ["The learned potential PET-OMat, first guess at the structure, which DFT may not use (36 atoms): 9 s on 4 vCPUs (Intel Xeon).", "r²SCAN+U single point, 43 runs (spin-polarised): from 15 s (36 atoms, 3×3×3 k-mesh) to 5.3 min (72 atoms, 54 k-points) on 16 vCPUs (AMD EPYC), summing to 32 min.", "r²SCAN+U single point, 2 runs (36 atoms, 16 k-points, spin-polarised, light settings): 21 to 32 s each on 4 vCPUs (AMD EPYC).", "r²SCAN+U search for the lowest filling of the orbitals, 2 runs (36 atoms, 9 k-points, spin-polarised, light settings): 39 s to 4.6 min each on 4 vCPUs (AMD EPYC).", "r²SCAN+U relaxation, 2 runs (36 atoms, spin-polarised): 61 s (50 k-points, 7 steps) and 3.7 min (98 k-points, 15 steps) on 16 vCPUs (AMD EPYC).", "r²SCAN+U single point with band energies, 3 runs (36 atoms, spin-polarised): from 32 s (3×3×3 k-mesh, bands at 16 k-points) to 2.1 min (108 k-points, bands at 72 k-points) on 16 vCPUs (AMD EPYC), summing to 3.9 min.", "r²SCAN+U+SOC single point with band energies (36 atoms, 3×3×3 k-mesh, bands at 16 k-points): 62 s on 16 vCPUs (AMD EPYC).", "Together these used 11 vCPU-hours."]}}